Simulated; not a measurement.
{"formula": "Hf3TiRh4", "space_group": "P4/mmm", "property": "plasma frequency and Fermi velocity", "method": {"name": "r²SCAN", "program": "The DFT code and BoltzTraP2 26.3.1", "known_error": "In our tests on 28 metals, its plasma frequencies missed the measured ones by 13% in the median and were mostly too high, most of all in the magnets Fe and FeSn, at 1.7 and 2.6 times the measured."}, "notes": ["BoltzTraP2 interpolated the bands from 960 irreducible k-points. The sums over the Fermi surface are at 300 K, without spin–orbit coupling. The plasma frequency is Drude's, unscreened. All electrons are taken to have one mean free path λ, which isn't calculated. Correlations that make electrons heavier are left out."], "structure": {"cell": {"a": 3.154, "c": 13.331}, "sites": [["Hf", "1a", 0, 0, 0], ["Hf", "2g", 0, 0, 0.2584], ["Ti", "1b", 0, 0, 0.5], ["Rh", "2h", 0.5, 0.5, 0.1323], ["Rh", "2h", 0.5, 0.5, 0.3876]], "relaxed_in": "r²SCAN", "starting_structure": "a calculated one from the Alexandria database"}, "values": {"plasma_frequency_eV": 4.91, "rms_fermi_velocity_1e5_m_per_s": 4.13, "resistivity_times_mean_free_path_1e-16_ohm_m2": 8.99, "lowest_plasma_frequency_eV": 3.39, "highest_plasma_frequency_eV": 5.52, "resistivity_times_mean_free_path_along_best_axis_1e-16_ohm_m2": 7.21, "resistivity_times_mean_free_path_along_worst_axis_1e-16_ohm_m2": 17.8}, "ground_state": {"method": "r²SCAN", "program": "dft", "energy_above_hull_meV_per_atom": 82, "magnetic_order": "none"}, "notes_on_the_results": {"notes": ["The plasma frequency is 5.52 eV in the ab plane and 3.39 along c, with a root mean square of 4.91. On their own k-mesh, these sums have 0.90 states per eV and atom at the Fermi level.", "The resistivity times λ is 7.21 × 10⁻¹⁶ Ω m² in the ab plane and 17.8 along c, with a harmonic mean of 8.99."]}, "run_times": {"this_property": ["r²SCAN single point with band energies, 2 runs (8 atoms, 324 k-points): 21 s (bands at 77 k-points) and 28 s (bands at 162 k-points) on 4 vCPUs (AMD EPYC).", "r²SCAN single point with band energies, 5 runs (8 atoms, 324 k-points): from 10 s (bands at 390 k-points) to 19 s (bands at 960 k-points) on 16 vCPUs (AMD EPYC), summing to 76 s.", "BoltzTraP2, band interpolation and Boltzmann transport, 4 runs (8 atoms, 9 bands): from 5 s (77 irreducible k-points) to 10 s (960 irreducible k-points) on 4 vCPUs (Intel Xeon), summing to 26 s.", "Together these used 25 vCPU-minutes."]}}